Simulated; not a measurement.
{"formula": "CaMo2O4", "space_group": "Cmcm", "property": "band gap", "method": {"name": "HSE06, without phonons or spin–orbit coupling", "program": "dft", "known_error": "In our one test on a magnet of a 4d or 5d metal HSE06's gap was about 2 eV wider than the measured one, and in 44 magnetic insulators of 3d metals it missed by 0.7 eV on average."}, "notes": ["Whether the gap is direct is judged in the zone of the magnetic cell, which is twice as large as the crystal's primitive cell and folds its bands.", "Excitations within a partly filled d shell can absorb light far below this gap.", "An atomic sphere holds only a third to three quarters of a 4d or 5d ion's spin.", "The remaining notes are on the crystal's structure and ground state.", "The gap in r²SCAN+U may be too narrow, but a U on Mo or W can also open a gap in a crystal that is really a metal.", "r²SCAN+U can choose the wrong magnetic order, or give one to a crystal that really has none."], "caution": "Some of these results are doubtful; see the notes after them.", "structure": {"cell": {"a": 3.128, "b": 10.342, "c": 10.38}, "sites": [["Ca", "4c", 0, 0.1157, 0.25], ["Mo", "8f", 0, 0.3685, 0.0698], ["O", "4a", 0, 0, 0], ["O", "4c", 0, 0.457, 0.25], ["O", "8f", 0, 0.2673, 0.6121]], "relaxed_in": "r²SCAN+U (U = 2.7 eV on Mo)", "starting_structure": "a calculated one from the Materials Project"}, "values": {"band_gap_eV": 2.86, "gap_type": "indirect", "least_direct_gap_eV": 2.89, "sizes_of_the_largest_moments_within_atomic_spheres_μB": {"Mo": 1.59}}, "ground_state": {"method": "r²SCAN+U", "program": "dft", "energy_above_hull_meV_per_atom": 31, "band_gap_eV": 3.17, "magnetic_order": "antiferromagnetic"}, "notes_on_the_results": {"notes": ["HSE06 can hold up moments and open a false gap in a compound of a 4d or 5d metal that is really a metal, as many ruthenates and molybdates are.", "The remaining notes are on the crystal's structure and ground state.", "The crystal lies 31 meV per atom above another structure of this formula, one from the Materials Project in space group Pnma.", "In its magnetic order, a distortion strains the crystal by up to 0.3% and shifts atoms by up to 0.02 Å, which is averaged out in the structure that is given.", "A U works against bonds between atoms of Mo or W, and favours moments in their place. In this crystal, atoms of Mo or W have moments, and their polyhedra share edges or faces. Not all such neighbours really bond. But if these do, their moments, their couplings and the gap may be false, and a form with shorter bonds may be more stable. An oxide may also seem much more stable than it is: of 36 with such moments, the U lowered the energy above the hull in 28, and by over 100 meV per atom in 11."]}, "run_times": {"this_property": ["HSE06 single point with band energies (28 atoms, 18 k-points, bands at 8 k-points, spin-polarised): 41 s on 16 vCPUs (AMD EPYC).", "PBEsol+U single point (28 atoms, 8 k-points, spin-polarised): 12 s on 4 vCPUs (AMD EPYC).", "HSE06 single point (28 atoms, 18 k-points, spin-polarised): 29 s on 16 vCPUs (AMD EPYC).", "Together these used 19 vCPU-minutes."]}}